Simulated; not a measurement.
{"formula": "RbAcTe2O8", "space_group": "C2/m", "property": "electric field gradients and quadrupole couplings", "method": {"name": "r²SCAN", "program": "dft", "known_error": "In our tests on 74 crystals, 83 quadrupole couplings of various elements lay typically 10% from the measured ones, and within 25% four times in five, though small ones can be far off."}, "notes": ["The gradients are for atoms at rest. Vzz is the tensor's principal value of largest size. A coupling is the size of eQVzz/h, for the isotope's tabulated quadrupole moment Q (Stone, IAEA, INDC(NDS)-0833, 2021). A site's number counts its element's sites in the structure's order.", "Spin–orbit coupling is left out, which can move the gradients at and beside Te. In our tests it moved some heavy elements' by next to nothing, and Bi's in Bi₂Se₃ by over half.", "We haven't compared a gradient at Ac with measurement, so the known error doesn't cover it.", "The remaining notes are on the crystal's structure and ground state.", "The gap in r²SCAN is typically 20 to 30% too narrow, by our tests."], "caution": "Some of these results are doubtful; see the notes after them.", "values": {"sites": {"Rb": {"Vzz_1e21_V_per_m2": 4.94, "asymmetry": 0.3, "Vzz_axis": "at 31° to its shortest bond (to O)", "isotope": "87Rb", "quadrupole_coupling_size_MHz": 16.0, "highest_NQR_line_MHz": 8.1}, "Ac": {"Vzz_1e21_V_per_m2": 23.6, "asymmetry": 0.35}, "Te1": {"Vzz_1e21_V_per_m2": -15.0, "asymmetry": 0.12}, "Te2": {"Vzz_1e21_V_per_m2": 14.1, "asymmetry": 0.05}, "O1": {"Vzz_1e21_V_per_m2": 12.5, "asymmetry": 0.11, "isotope": "17O", "quadrupole_coupling_size_MHz": 7.76, "highest_NQR_line_MHz": 2.32}, "O2": {"Vzz_1e21_V_per_m2": -8.29, "asymmetry": 0.2, "isotope": "17O", "quadrupole_coupling_size_MHz": 5.13, "highest_NQR_line_MHz": 1.53}, "O3": {"Vzz_1e21_V_per_m2": 14.6, "asymmetry": 0.08, "isotope": "17O", "quadrupole_coupling_size_MHz": 9.05, "highest_NQR_line_MHz": 2.71}, "O4": {"Vzz_1e21_V_per_m2": 13.8, "asymmetry": 0.17, "isotope": "17O", "quadrupole_coupling_size_MHz": 8.51, "highest_NQR_line_MHz": 2.54}, "O5": {"Vzz_1e21_V_per_m2": -11.6, "asymmetry": 0.88, "isotope": "17O", "quadrupole_coupling_size_MHz": 7.21, "highest_NQR_line_MHz": 1.95}}}, "structure": {"cell": {"a": 10.816, "b": 11.036, "c": 7.674, "beta": 124.31}, "sites": [["Rb", "4i", 0.1808, 0, 0.5334], ["Ac", "4g", 0, 0.2116, 0], ["Te", "4h", 0, 0.3456, 0.5], ["Te", "4i", 0.2954, 0, 0.0714], ["O", "4i", 0.0877, 0, 0.9168], ["O", "4i", 0.4828, 0, 0.6523], ["O", "8j", 0.0532, 0.2446, 0.3644], ["O", "8j", 0.1719, 0.3758, 0.0576], ["O", "8j", 0.2077, 0.3783, 0.7305]], "relaxed_in": "r²SCAN", "starting_structure": "a guess, made by putting other elements into another crystal's structure, and relaxing or resizing it with learned potentials"}, "ground_state": {"method": "r²SCAN", "program": "dft", "energy_above_hull_meV_per_atom": 0, "magnetic_order": "none"}, "notes_on_the_results": {"notes": ["Where the asymmetry is near 1, Vzz's sign and axis say little."]}, "run_times": {"this_property": ["r²SCAN single point with electric field gradients (24 atoms, 100 k-points): 17 s on 16 vCPUs (Intel Xeon)."]}}